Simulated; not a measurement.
{"material": "amorphous Si₀.₇B₀.₃O₀.₄₁N₀.₉₆ on 4H-SiC", "family": "amorphous insulators on GaN and silicon carbide", "design": {"channel": "4H-SiC", "host": "Si", "guest": "B", "share": 0.3, "nitrogen": 0.7}, "what": "one cell of amorphous Si₀.₇B₀.₃O₀.₄₁N₀.₉₆", "formula": "B17N55O23Si40", "method": "Quenched from the melt with the learned potential PET-MAD, which also gave the vibrations, and relaxed with its cell in r²SCAN (our DFT code). The gap with vibrations is from one snapshot, so its difference from the gap at rest is noisy. A gap is at Γ. It passes over one filled level for every 20 anions, and up to as many empty ones that are spread over fewer than ten atoms. The optical permittivity is from r²SCAN in VASP.", "check_against_measurements": {"summary": "Barriers for holes were compared with 18 photoemission values from three groups, mostly of simple oxides on GaN. A change of insulator within one group's values was 0.63 eV off, against 1.03 eV for predicting no change, but among the metal oxides alone it was hardly better than predicting no change. Barriers for electrons failed the same check (1.6 eV off, no better than no change), and oxynitrides, the interface's own dipole and the other properties are unchecked.", "properties": {"barrier for holes": {"bar": "missed, with an error in a change of 0.63 eV, where 0.5 was allowed and predicting no change gives 1.03", "least_change_taken_as_resolved": "0.65 eV"}}, "failed": {"barrier for electrons": "an error in a change of 1.63 eV, against a bar of 0.50 and 1.60 for predicting no change"}}, "known_limit": "Against 12 measured cases on GaN and SiC, ten of this method's conduction edges were within about 0.8 eV, as often high as low. MgO's was about 3 eV too low, and that of an oxide of Al and Ti 1.5 eV too high. So a change in the barrier for electrons between insulators was no better than predicting none.", "caveats": ["By our own rule, a cell is partly crystallised if its cations' strongest Bragg peak is over half a perfect crystal's. Glassy ones have 0.15 to 0.4 of it, and some lie between.", "The hybrid's gaps of these glasses can miss those of real films by about 2 eV either way. Silica's is 9.9 eV against a measured 8.9 (Afanas'ev and Stesmans, 2000), and MgO's barriers on GaN are 2.3 eV for holes and 0.1 for electrons, against a measured 1.2 and 2.8 (Supardan and colleagues, 2019)."], "quench_ps": 13.8, "partly_crystallised": false, "density_g_cm3": 2.356, "optical_permittivity_zz": 3.033, "gap_ev": {"r2scan": 3.972, "hse06": 4.89, "dielectric_dependent_pbe0": 6.357, "dielectric_dependent_pbe0_with_vibrations": 6.17}, "cations": {"B": {"anions_around": 2.765, "median_bond_angstrom": 1.442}, "Si": {"anions_around": 4.0, "median_bond_angstrom": 1.723}}, "largest_force_left_ev_angstrom": 0.053, "structure_from_learned_potential": {"lattice_angstrom": [[12.015, 0.0, 0.0], [0.0, 12.015, 0.0], [0.0, 0.0, 12.015]], "sites_fractional": [["Si", 0.73, 0.0311, 0.9182], ["N", 0.0602, 0.1098, 0.8204], ["O", 0.0727, 0.7178, 0.7293], ["Si", 0.4199, 0.1399, 0.0941], ["Si", 0.3881, 0.2246, 0.3074], ["O", 0.2923, 0.6618, 0.4943], ["N", 0.0112, 0.2303, 0.4128], ["N", 0.9786, 0.0998, 0.6235], ["O", 0.1901, 0.0152, 0.1668], ["N", 0.1442, 0.5908, 0.1554], ["Si", 0.9911, 0.6193, 0.6838], ["N", 0.0512, 0.5214, 0.9584], ["Si", 0.5958, 0.1174, 0.2547], ["Si", 0.051, 0.134, 0.4994], ["B", 0.7417, 0.9311, 0.4799], ["N", 0.5459, 0.1835, 0.1374], ["Si", 0.2379, 0.6726, 0.0764], ["Si", 0.1123, 0.9891, 0.8766], ["Si", 0.5542, 0.8223, 0.5402], ["N", 0.2188, 0.8459, 0.3577], ["Si", 0.5447, 0.9151, 0.7894], ["Si", 0.4287, 0.002, 0.3959], ["O", 0.1506, 0.2794, 0.8845], ["N", 0.8738, 0.026, 0.9355], ["Si", 0.1564, 0.818, 0.6932], ["Si", 0.189, 0.9261, 0.0625], ["N", 0.4398, 0.0102, 0.0338], ["Si", 0.366, 0.0456, 0.9161], ["Si", 0.8, 0.2755, 0.2073], ["N", 0.5675, 0.3367, 0.9693], ["B", 0.2072, 0.1277, 0.1604], ["N", 0.7375, 0.1466, 0.2532], ["N", 0.0541, 0.4951, 0.6882], ["N", 0.3023, 0.0397, 0.4511], ["N", 0.8796, 0.6987, 0.3615], ["Si", 0.4603, 0.1467, 0.7109], ["N", 0.0607, 0.9219, 0.998], ["Si", 0.1916, 0.9455, 0.4537], ["N", 0.8608, 0.9852, 0.1404], ["N", 0.7142, 0.3486, 0.115], ["N", 0.5192, 0.9572, 0.4957], ["Si", 0.1081, 0.4735, 0.0785], ["O", 0.8693, 0.3067, 0.5653], ["N", 0.1671, 0.8402, 0.5533], ["N", 0.6971, 0.8209, 0.4931], ["N", 0.3894, 0.4493, 0.9165], ["N", 0.321, 0.1643, 0.1944], ["N", 0.5488, 0.5021, 0.1624], ["Si", 0.9204, 0.9205, 0.0176], ["B", 0.8603, 0.4558, 0.3189], ["Si", 0.831, 0.6553, 0.2348], ["N", 0.0968, 0.9401, 0.7428], ["N", 0.7324, 0.158, 0.9878], ["Si", 0.5412, 0.9064, 0.0275], ["Si", 0.7671, 0.0035, 0.2459], ["Si", 0.1965, 0.5913, 0.2884], ["O", 0.4698, 0.2605, 0.784], ["B", 0.6485, 0.7538, 0.1491], ["B", 0.0242, 0.4002, 0.7245], ["Si", 0.1928, 0.7407, 0.4544], ["N", 0.6735, 0.9943, 0.7912], ["O", 0.8892, 0.6968, 0.1208], ["N", 0.9955, 0.292, 0.7523], ["Si", 0.4463, 0.319, 0.902], ["N", 0.3561, 0.2052, 0.9706], ["N", 0.5743, 0.1223, 0.6319], ["O", 0.4231, 0.4978, 0.452], ["B", 0.2869, 0.7027, 0.8522], ["B", 0.0694, 0.2268, 0.8231], ["O", 0.3084, 0.6749, 0.2691], ["N", 0.4872, 0.1281, 0.3471], ["N", 0.711, 0.7361, 0.2506], ["B", 0.8184, 0.7355, 0.0405], ["B", 0.3198, 0.4766, 0.0101], ["N", 0.2349, 0.4032, 0.0503], ["B", 0.1125, 0.6056, 0.9283], ["Si", 0.643, 0.247, 0.0476], ["N", 0.2567, 0.8114, 0.1184], ["N", 0.8701, 0.6216, 0.7503], ["O", 0.2392, 0.4709, 0.3318], ["O", 0.9679, 0.6576, 0.5559], ["N", 0.6992, 0.7155, 0.0451], ["N", 0.518, 0.8237, 0.6821], ["Si", 0.6073, 0.454, 0.0464], ["Si", 0.4178, 0.6173, 0.5192], ["N", 0.4324, 0.3584, 0.2805], ["Si", 0.3464, 0.4106, 0.3862], ["N", 0.4435, 0.0306, 0.799], ["Si", 0.8551, 0.1128, 0.0533], ["B", 0.7803, 0.6642, 0.7821], ["N", 0.1948, 0.6853, 0.9348], ["Si", 0.2172, 0.272, 0.0011], ["Si", 0.922, 0.3293, 0.4376], ["O", 0.7918, 0.1737, 0.721], ["O", 0.3611, 0.1721, 0.6281], ["Si", 0.9761, 0.6137, 0.4311], ["N", 0.1344, 0.2023, 0.0975], ["N", 0.9363, 0.4785, 0.4091], ["B", 0.5318, 0.896, 0.2345], ["B", 0.4953, 0.4284, 0.2197], ["O", 0.0339, 0.3777, 0.1411], ["B", 0.0414, 0.0483, 0.7152], ["Si", 0.765, 0.7807, 0.3748], ["B", 0.0274, 0.2636, 0.1258], ["O", 0.802, 0.9285, 0.3713], ["N", 0.1078, 0.6472, 0.3857], ["N", 0.4246, 0.9021, 0.2878], ["O", 0.1652, 0.1728, 0.5652], ["Si", 0.9065, 0.2192, 0.662], ["N", 0.5352, 0.83, 0.9082], ["O", 0.8255, 0.5228, 0.2331], ["O", 0.6881, 0.7094, 0.8157], ["Si", 0.2878, 0.1695, 0.5166], ["N", 0.3973, 0.6556, 0.858], ["O", 0.4974, 0.7228, 0.4687], ["N", 0.6225, 0.9755, 0.2532], ["O", 0.6638, 0.961, 0.0138], ["N", 0.9162, 0.2172, 0.1284], ["Si", 0.6133, 0.703, 0.9295], ["N", 0.2412, 0.9885, 0.9389], ["N", 0.2818, 0.7717, 0.7529], ["N", 0.4483, 0.6026, 0.6491], ["B", 0.453, 0.5576, 0.9032], ["O", 0.8632, 0.8084, 0.967], ["N", 0.7143, 0.0233, 0.5469], ["B", 0.5915, 0.0386, 0.5475], ["O", 0.0795, 0.0166, 0.4368], ["Si", 0.7039, 0.082, 0.6802], ["N", 0.3177, 0.2727, 0.4228], ["N", 0.5668, 0.5666, 0.9447], ["Si", 0.3089, 0.8143, 0.2564], ["Si", 0.418, 0.7118, 0.7235], ["N", 0.5473, 0.8188, 0.1417], ["N", 0.8272, 0.3426, 0.3261], ["O", 0.3384, 0.5806, 0.0584]]}, "structure_after_r2scan": {"lattice_angstrom": [[12.097, 0.025, 0.047], [0.025, 11.747, 0.239], [0.047, 0.239, 12.137]], "sites_fractional": [["Si", 0.7312, 0.033, 0.9157], ["N", 0.0604, 0.1063, 0.8175], ["O", 0.0731, 0.7093, 0.7323], ["Si", 0.4178, 0.1403, 0.0933], ["Si", 0.3854, 0.2253, 0.3043], ["O", 0.2901, 0.6558, 0.4998], ["N", 0.0175, 0.2332, 0.4131], ["N", 0.9783, 0.096, 0.6232], ["O", 0.1905, 0.0138, 0.166], ["N", 0.1459, 0.5914, 0.1577], ["Si", 0.9924, 0.6137, 0.6817], ["N", 0.043, 0.5414, 0.9639], ["Si", 0.5941, 0.1162, 0.2517], ["Si", 0.0535, 0.132, 0.5006], ["B", 0.7409, 0.93, 0.4824], ["N", 0.5441, 0.1824, 0.1334], ["Si", 0.2401, 0.674, 0.0772], ["Si", 0.1142, 0.9838, 0.8756], ["Si", 0.5555, 0.8191, 0.5452], ["N", 0.2205, 0.845, 0.3592], ["Si", 0.5453, 0.9145, 0.7911], ["Si", 0.4304, 0.9986, 0.3969], ["O", 0.1431, 0.2798, 0.8818], ["N", 0.874, 0.0287, 0.935], ["Si", 0.1559, 0.813, 0.6924], ["Si", 0.189, 0.9266, 0.0638], ["N", 0.4389, 0.0098, 0.0338], ["Si", 0.3659, 0.0469, 0.9171], ["Si", 0.7999, 0.2779, 0.2024], ["N", 0.565, 0.3388, 0.968], ["B", 0.2057, 0.1292, 0.1602], ["N", 0.7348, 0.1469, 0.2472], ["N", 0.0629, 0.4915, 0.6738], ["N", 0.3051, 0.0349, 0.454], ["N", 0.8787, 0.7008, 0.3637], ["Si", 0.4615, 0.1503, 0.7107], ["N", 0.0615, 0.9198, 0.0006], ["Si", 0.1926, 0.9433, 0.4533], ["N", 0.859, 0.983, 0.1382], ["N", 0.7123, 0.3507, 0.1089], ["N", 0.5217, 0.9573, 0.4972], ["Si", 0.1036, 0.4803, 0.0769], ["O", 0.8671, 0.3042, 0.5585], ["N", 0.1639, 0.8349, 0.553], ["N", 0.697, 0.8169, 0.4969], ["N", 0.39, 0.454, 0.9176], ["N", 0.3194, 0.1657, 0.1929], ["N", 0.5536, 0.5058, 0.1609], ["Si", 0.9212, 0.9194, 0.0179], ["B", 0.8621, 0.457, 0.3144], ["Si", 0.8332, 0.6621, 0.2383], ["N", 0.0977, 0.9344, 0.7445], ["N", 0.7326, 0.1618, 0.9823], ["Si", 0.5418, 0.9054, 0.0284], ["Si", 0.7662, 0.0013, 0.2432], ["Si", 0.1941, 0.5898, 0.2905], ["O", 0.4693, 0.2641, 0.7838], ["B", 0.6482, 0.7512, 0.1532], ["B", 0.0257, 0.397, 0.7133], ["Si", 0.1915, 0.7358, 0.4565], ["N", 0.6738, 0.9938, 0.7921], ["O", 0.8916, 0.7145, 0.1277], ["N", 0.991, 0.2899, 0.7476], ["Si", 0.4459, 0.3221, 0.9006], ["N", 0.3529, 0.2074, 0.9686], ["N", 0.574, 0.124, 0.6308], ["O", 0.4222, 0.4942, 0.4567], ["B", 0.2889, 0.7077, 0.8538], ["B", 0.0656, 0.225, 0.8203], ["O", 0.3083, 0.6711, 0.2753], ["N", 0.4865, 0.1274, 0.3429], ["N", 0.7106, 0.7377, 0.2547], ["B", 0.8188, 0.7393, 0.0438], ["B", 0.3176, 0.4802, 0.0073], ["N", 0.2271, 0.4092, 0.04], ["B", 0.1081, 0.6226, 0.9278], ["Si", 0.6425, 0.2469, 0.0439], ["N", 0.2603, 0.8116, 0.1216], ["N", 0.8732, 0.6069, 0.7511], ["O", 0.2357, 0.4672, 0.3385], ["O", 0.9653, 0.659, 0.556], ["N", 0.702, 0.7137, 0.0514], ["N", 0.5201, 0.8212, 0.6863], ["Si", 0.608, 0.4546, 0.0462], ["Si", 0.4153, 0.6127, 0.5257], ["N", 0.4278, 0.3639, 0.2787], ["Si", 0.3468, 0.4101, 0.3884], ["N", 0.4448, 0.0317, 0.8018], ["Si", 0.853, 0.1145, 0.0495], ["B", 0.7894, 0.659, 0.7865], ["N", 0.1984, 0.6937, 0.9372], ["Si", 0.2117, 0.2754, 0.9958], ["Si", 0.9229, 0.3283, 0.4335], ["O", 0.7911, 0.1725, 0.7178], ["O", 0.361, 0.1727, 0.6294], ["Si", 0.975, 0.614, 0.4334], ["N", 0.132, 0.2043, 0.0965], ["N", 0.9335, 0.4787, 0.4061], ["B", 0.5324, 0.8921, 0.236], ["B", 0.4941, 0.4351, 0.2188], ["O", 0.0302, 0.3805, 0.1392], ["B", 0.0411, 0.0445, 0.7155], ["Si", 0.7623, 0.7797, 0.3781], ["B", 0.0243, 0.265, 0.1224], ["O", 0.7999, 0.9297, 0.372], ["N", 0.1066, 0.6452, 0.3877], ["N", 0.4263, 0.8988, 0.2903], ["O", 0.1673, 0.1636, 0.567], ["Si", 0.9058, 0.2171, 0.6581], ["N", 0.5402, 0.829, 0.9116], ["O", 0.8295, 0.5278, 0.2284], ["O", 0.7029, 0.7111, 0.8244], ["Si", 0.2896, 0.1642, 0.5189], ["N", 0.3997, 0.6623, 0.861], ["O", 0.4958, 0.7216, 0.4755], ["N", 0.623, 0.9717, 0.2531], ["O", 0.6624, 0.9633, 0.013], ["N", 0.9134, 0.2191, 0.1228], ["Si", 0.6214, 0.7045, 0.9334], ["N", 0.2412, 0.9882, 0.9384], ["N", 0.2817, 0.7722, 0.7497], ["N", 0.4432, 0.5964, 0.6556], ["B", 0.4561, 0.562, 0.9057], ["O", 0.8622, 0.8094, 0.9634], ["N", 0.7141, 0.0225, 0.548], ["B", 0.5914, 0.0402, 0.5476], ["O", 0.0814, 0.0162, 0.4356], ["Si", 0.7032, 0.0814, 0.6777], ["N", 0.3193, 0.2684, 0.4224], ["N", 0.5692, 0.5688, 0.9452], ["Si", 0.3098, 0.8131, 0.259], ["Si", 0.4167, 0.7101, 0.7243], ["N", 0.547, 0.816, 0.1445], ["N", 0.8317, 0.3405, 0.3198], ["O", 0.3403, 0.5814, 0.0601]]}, "run_times": ["r²SCAN and HSE06 on the channel's crystal in our DFT code (8 atoms): 8 s on 16 vCPUs (Intel Xeon).", "melt, quench and vibrations of the glass with PET-MAD, 6 runs (135 atoms): 1,531 to 3,110 s each on 4 vCPUs (AMD EPYC, Intel Xeon).", "r²SCAN relaxation of the glass in our DFT code, with no result, 2 runs: 407 to 924 s each on 16 vCPUs (Intel Xeon).", "r²SCAN relaxation of the glass in our DFT code, 4 runs (135 atoms): 185 to 404 s each on 16 vCPUs (Intel Xeon).", "levels of the glass in our DFT code, once with HSE06 and twice with dielectric-dependent PBE0, 4 runs (135 atoms): 255 to 392 s each on 16 vCPUs (Intel Xeon).", "melt and quench of the insulator on the channel with PET-MAD, 10 runs (305 atoms): 1,459 to 2,209 s each on 16 vCPUs (AMD EPYC).", "r²SCAN relaxation of the stack in our DFT code, 10 runs (401 atoms): 203 to 559 s each on 16 vCPUs (Intel Xeon)."]}